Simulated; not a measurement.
{"formula": "CrCoP", "space_group": "Pnma", "property": "pair of antisites", "of": {"defect": "Co and Cr on each other's sites", "charge": 0}, "method": {"name": "r²SCAN supercell, relaxed in a fixed cell", "program": "dft", "known_error": "It wasn't checked against measurement; in our tests larger cells changed it by up to 0.52 eV, and may change it by more where the two atoms aren't neighbours or leave their sites."}, "notes": ["The remaining notes are on the crystal's structure and ground state.", "r²SCAN can give a metal moments that are too large, or that the real one lacks, and can choose the wrong order.", "r²SCAN's large moments on Cr made several metals' volumes over 5% too large in our tests."], "caution": "The crystal's structure or ground state is in some doubt; see the notes after the results.", "structure": {"cell": {"a": 5.872, "b": 3.518, "c": 6.667}, "sites": [["Cr", "4c", 0.0258, 0.25, 0.1698], ["Co", "4c", 0.1441, 0.25, 0.5659], ["P", "4c", 0.2714, 0.25, 0.8757]], "relaxed_in": "r²SCAN", "starting_structure": "a calculated one from the Materials Project"}, "values": {"energy_to_exchange_two_nearby_atoms_eV": null}, "ground_state": {"method": "r²SCAN", "program": "dft", "energy_above_hull_meV_per_atom": 0, "magnetic_order": "ferrimagnetic", "kind_of_order_is_decided_in_this_method": false}, "notes_on_the_results": {"notes": ["Its energy isn't settled. It changes the moments of atoms over 5.1 Å away by up to 0.3 μB, so the supercell has left the crystal's magnetic state. In a supercell of 72 atoms that repeats every 9.5 Å, the calculation gave 0.86 eV for the exchange of Co–Cr (2.76 Å). The cell's net moment changed by +1.56 μB. A lone swap's energy in this crystal may be very different, so nothing here counts as a value. A learned potential (PET-OMat) gave DFT its first guess.", "The remaining notes are on the crystal's structure and ground state.", "The magnetic order is undecided, since the lowest states are too close to rank with confidence.", "In its magnetic order, a distortion strains the crystal by up to 0.4% and shifts atoms by up to 0.06 Å, which is averaged out in the structure that is given."]}, "run_times": {"this_property": ["The learned potential PET-OMat, relaxations of a supercell with an antisite pair (72 atoms, 16 defect positions): 48 s on 16 vCPUs (AMD EPYC).", "r²SCAN relaxation in a fixed cell, 18 runs (72 atoms, 3×3×3 k-mesh, spin-polarised): from 2.4 min (5 steps) to 13 min (6 steps) on 16 vCPUs, summing to 1.9 h.", "r²SCAN single point, 42 runs (spin-polarised): from 91 s to 11 min (both of those: 72 atoms, 3×3×3 k-mesh) on 16 vCPUs, summing to 3.7 h.", "r²SCAN single point (12 atoms, 162 k-points, spin-polarised): 91 s on 4 vCPUs (Intel Xeon).", "Together these used 90 vCPU-hours.", "Its runs, timed or not, include those on the perfect crystal."]}}